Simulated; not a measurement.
{"formula": "Ca2MgGe2O7", "space_group": "P-42_1m", "property": "spin–orbit splittings at the band edges", "method": {"name": "r²SCAN with spin–orbit coupling", "program": "dft", "known_error": "In our tests on 11 semiconductors with no atom heavier than tellurium, r²SCAN's split-off energies were typically 5% under the measured ones (in Carrier and Wei, arXiv:cond-mat/0403409), while its gaps are usually too narrow, and its spin splittings have had only one test against measurement (Sakano et al., arXiv:1205.3005)."}, "notes": ["The bands, and so the gap, were made self-consistent with spin–orbit coupling, with no atom moved.", "Coordinates of k are in the reciprocal axes of the conventional cell.", "The remaining notes are on the crystal's structure and ground state.", "The gap in r²SCAN is typically 20 to 30% too narrow, by our tests."], "values": {"r²SCAN_gap_without_the_coupling_eV": 4.32, "r²SCAN_gap_with_the_coupling_eV": 4.31, "valence_top_at": "near k = (0.25, 0.25, 0.5)", "conduction_bottom_at": "Γ", "valence_spin_splitting_meV": 4, "conduction_spin_splitting_meV": 0, "conduction_spin_splitting_coefficient_α_eV_Å": "under 0.05"}, "structure": {"cell": {"a": 7.982, "c": 5.143}, "sites": [["Ca", "4e", 0.1664, 0.6664, 0.4896], ["Mg", "2a", 0, 0, 0], ["Ge", "4e", 0.3554, 0.8554, 0.0595], ["O", "2c", 0, 0.5, 0.7952], ["O", "4e", 0.3605, 0.8605, 0.7246], ["O", "8f", 0.0864, 0.1726, 0.7775]], "relaxed_in": "r²SCAN", "starting_structure": "a calculated one from the Open Quantum Materials Database"}, "ground_state": {"method": "r²SCAN", "program": "dft", "energy_above_hull_meV_per_atom": 54, "magnetic_order": "none"}, "notes_on_the_results": {"notes": ["Without the coupling, neither edge is a threefold level that lies clear of the other bands, so no split-off energy is given.", "Spins at the valence edge: the band's two branches lie 4.2 meV apart. The edge is a valley away from the k-points at which time reversal makes them meet, so it has no linear coefficient. Of such points the band comes nearest to the edge at R, 18 meV lower, near which its branches part by 2αk, with α of 0.12 eV Å along [1 0 0] and next to nothing across it.", "Spins at the conduction edge: the band's two branches lie within 1 meV of each other. Near Γ they have no splitting that is linear in k, or one with a coefficient under 0.05 eV Å."]}, "run_times": {"this_property": ["r²SCAN+SOC single point with band energies (24 atoms, 24 k-points, with a search for the band edges over many further k-points): 1.9 min on 16 vCPUs (AMD EPYC)."]}}